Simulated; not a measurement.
{"formula": "Rb4CdPu3O12", "space_group": "Im-3m", "property": "Bader charges", "method": {"name": "r²SCAN+U (U = 1 eV on Pu), with Bader's analysis of the density", "program": "our DFT code", "known_error": "In our tests on over 100 crystals, our DFT code's and VASP's mean charges of an element differed by 0.01 e in the median, and by about 0.3 e at most, in perchlorates, where our DFT code's match a calculation with all the electrons."}, "notes": ["Sites are numbered by element in the order of the structure's list, and are given only where an element's atoms differ by 0.05 e or more.", "A Bader charge is not an oxidation state: in a salt it's usually smaller, and in an alloy it also counts how the atoms share the space.", "Our own script averages the atoms' charges, and gives any maximum of the density on a bond between two like atoms of a non-metal or metalloid to those atoms.", "The values leave out spin–orbit coupling.", "The remaining notes are on the crystal's structure and ground state.", "With spin–orbit coupling a gap in r²SCAN+U is usually too narrow, so it needn't be nearer the real one than the gap without.", "r²SCAN+U can choose the wrong magnetic order, or give one to a crystal that really has none."], "caution": "The crystal's structure or ground state is in some doubt; see the notes after the results.", "structure": {"cell": {"a": 8.583}, "sites": [["Rb", "8c", 0.25, 0.25, 0.25], ["Cd", "2a", 0, 0, 0], ["Pu", "6b", 0, 0.5, 0.5], ["O", "12d", 0.25, 0, 0.5], ["O", "12e", 0.2744, 0, 0]], "relaxed_in": "r²SCAN+U (U = 1 eV on Pu)", "starting_structure": "a calculated one from the Alexandria database"}, "values": {"mean_charges_e": {"Rb": 0.85, "Cd": 1.39, "Pu": 2.68, "O": -1.07}, "charges_of_unlike_sites_e": {"O1": -1.11, "O2": -1.03}, "mean_basin_volumes_Å3": {"Rb": 22.1, "Cd": 15.1, "Pu": 13.8, "O": 14.3}}, "ground_state": {"method": "r²SCAN+U", "program": "our DFT code", "energy_above_hull_meV_per_atom": 20, "magnetic_order": "antiferromagnetic"}, "notes_on_the_results": {"notes": ["The remaining notes are on the crystal's structure and ground state.", "The ground state's moments on plutonium are the spins alone, without the orbital moments that spin–orbit coupling brings. The real moments on plutonium, and their order, may be quite different, or they may vanish.", "An order of the f orbitals shifts atoms by up to 0.10 Å, which is averaged out in the structure that is given.", "The ground state's band edges weren't searched for again with spin–orbit coupling, so its gap with that may be too wide."]}, "run_times": {"this_property": ["Our DFT code, r²SCAN+U single point with Bader charges (40 atoms, 54 k-points, spin-polarised): 66 s on 16 vCPUs (AMD EPYC)."]}}